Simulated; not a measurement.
{"formula": "Sr3La2PuN6", "space_group": "C2/m", "property": "relaxed structure and formation energy", "method": {"name": "r²SCAN", "program": "dft", "known_error": "On compounds of Pa to Cm in our tests, with or without rVV10, it missed over 50 measured formation enthalpies by 0.07 to 0.08 eV per atom and 147 volumes by 2.2% on average."}, "notes": ["A learned potential took the relaxation's first steps, and DFT finished it. No distortion of lower symmetry was looked for, except any that an order of spins or orbitals brings, so the crystal may be unstable against one.", "The values with spin–orbit coupling rest on a further run, with no atom moved and the spins started along c. All the others leave it out. With Pa to Cm we haven't tested the coupling's effect on the formation energy against measurement, and it can differ much between functionals and between programs.", "The hull is built from a list of measured and predicted phases of these elements, in the same method. Most of those were relaxed by a learned potential and then loosely by DFT, which in a few left the potential's cell as it was.", "In our tests the cohesive energies of Th to Cm missed by up to 1 eV per atom.", "The density takes Pu's mass number as 244.", "A label such as Sr1 counts that element's sites, in the structure's order.", "Our list of phases has no other structure of this formula, so none was compared.", "A partly filled 5f shell has several states in r²SCAN, and a calculation can end in one that is up to 0.1 eV per atom above the lowest, with another gap and another ranking of the magnetic orders.", "The moments on plutonium are the spins alone, without the orbital moment, which opposes the spin and is usually as large or larger. The real moments on plutonium, and their order, may be quite different, or they may vanish.", "Plutonium has no stable isotope, so this crystal is radioactive.", "r²SCAN can choose the wrong magnetic order, or give one to a crystal that really has none."], "caution": "Some of these results are doubtful; see the notes after them.", "structure": {"cell": {"a": 6.395, "b": 11.016, "c": 6.38, "beta": 109.52}, "sites": [["Sr", "2a", 0, 0, 0], ["Sr", "4g", 0, 0.341, 0], ["La", "4h", 0, 0.1638, 0.5], ["Pu", "2d", 0, 0.5, 0.5], ["N", "4i", 0.2604, 0, 0.7183], ["N", "8j", 0.2101, 0.3583, 0.7042]], "relaxed_in": "r²SCAN", "before_relaxation": {"source": "a calculated one from the Alexandria database", "space_group": "C2/m", "cell": {"a": 6.388, "b": 11.074, "c": 6.388, "beta": 109.56}, "sites": [["Sr", "2a", 0, 0, 0], ["Sr", "4g", 0, 0.3381, 0], ["La", "4h", 0, 0.1673, 0.5], ["Pu", "2d", 0, 0.5, 0.5], ["N", "4i", 0.2761, 0, 0.704], ["N", "8j", 0.2158, 0.3534, 0.7084]]}}, "values": {"formation_energy_eV_per_atom": -1.206, "energy_above_hull_meV_per_atom": 0, "cohesive_energy_eV_per_atom": 4.97, "band_gap_eV": 0.43, "gap_is_direct": false, "least_direct_gap_eV": 0.7, "density_g_per_cm3": 6.81, "volume_Å3_per_atom": 17.65, "magnetic_order": "ferromagnetic", "kind_of_order_is_decided_in_this_method": false, "net_moment_μB_per_formula_unit": 2.0, "formation_energy_with_spin_orbit_eV_per_atom": -1.241, "band_gap_with_spin_orbit_eV": 0.34, "dimensions_of_bonding": 3, "is_polar": false, "nearest_neighbours_Å": {"Pu–N": 2.18, "La–N": 2.53, "Sr–N": 2.61}, "neighbours": {"Sr1": "6 N (4 at 2.66 and 2 at 2.83 Å) [SrN₆ octahedron, angles 72 to 108°]", "Sr2": "6 N (2 at 2.61, 2 at 2.66 and 2 at 3.08 Å) [SrN₆ octahedron, uneven bonds, angles 77 to 98°]", "La": "6 N (2 at 2.53, 2 at 2.61 and 2 at 2.63 Å), 3 La (1 at 3.61 and 2 at 3.72 Å), 6 Sr (2 at 3.67, 2 at 3.69 and 2 at 3.74 Å) and 3 Pu (2 at 3.67 and 1 at 3.70 Å) [LaN₆ octahedron, angles 71 to 100°]", "Pu": "6 N (4 at 2.18 and 2 at 2.39 Å), 6 Sr (4 at 3.64 and 2 at 3.69 Å) and 6 La (4 at 3.67 and 2 at 3.70 Å) [PuN₆ octahedron]", "N1": "1 Pu at 2.39 Å, 2 La at 2.53 Å and 3 Sr (2 at 2.61 and 1 at 2.83 Å)", "N2": "1 Pu at 2.18 Å, 2 La at 2.61 and 2.63 Å and 3 Sr (2 at 2.66 and 1 at 3.08 Å)"}, "shortest_distances_of_other_pairs_Å": {"Sr–Sr": 3.5}, "lowest_mixture_of_other_formulas": [{"formula": "Sr4PuN5", "space_group": "I4", "share_of_atoms": 0.556, "formation_energy_eV_per_atom": -0.988, "structure_is_from": "Alexandria"}, {"formula": "LaN", "space_group": "I4mm", "share_of_atoms": 0.333, "formation_energy_eV_per_atom": -1.531, "structure_is_from": "our own calculations"}, {"formula": "SrPuN2", "space_group": "R-3m", "share_of_atoms": 0.111, "formation_energy_eV_per_atom": -1.328, "structure_is_by_analogy": true}], "energy_above_that_mixture_meV_per_atom": 0}, "notes_on_the_results": {"notes": ["Through its 6 N, each Sr shares edges with 6 Sr, 4 La and 2 Pu, and corners with 4 La and 2 Pu. Through its 6 N, La shares edges with 6 Sr, 3 La and 3 Pu, and corners with 6 Sr. Through its 6 N, Pu shares edges with 6 Sr and 6 La, and corners with 6 Sr.", "The formation energy is relative to fcc Sr (ferromagnetic in r²SCAN, unlike the real metal; the moments lower that metal by about 8 meV per Sr atom), double hcp La, distorted δ-Pu (not its usual form, antiferromagnetic in r²SCAN, unlike the real metal) and N₂ molecules.", "The LaN in the mixture lies 12 meV per atom below a measured form, which is in space group Fm-3m (COD 1537959).", "The relaxed crystal is itself among the listed phases, one from Alexandria.", "The magnetic order is undecided, since the lowest states are too close to rank with confidence.", "The gap depends on the order: in r²SCAN and on the same k-points, another state, with opposed spins and no net moment, has a gap that is 0.25 eV wider.", "The band gap is indirect, from a point near k = (0.61, 0, −0.4) to the zone-boundary point k = (0, 0, 0.5). Both edges of the gap belong to the majority spin. The least direct gap within one spin lies at a point near k = (0.61, 0, −0.39). r²SCAN puts the filled 5f levels of plutonium too high and the empty ones too low, so the real gap may be much wider than r²SCAN's. Here k is in the reciprocal axes of the conventional cell.", "Spin–orbit coupling changes the gap by at most a third, and on average narrows the direct gaps by under a third of the least one, so the bands are taken not to be inverted by it."]}, "run_times": {"relaxation_and_ground_state": ["The learned potential PET-OMat, first guess at the structure, which DFT may not use (12 atoms): 8 s on 4 vCPUs (Intel Xeon).", "r²SCAN single point, 6 runs (12 atoms): from 27 s (100 k-points, light settings) to 91 s (60 k-points, spin-polarised) on 4 vCPUs (Intel Xeon), summing to 6.2 min.", "r²SCAN single point, 19 runs (spin-polarised): from 23 s (12 atoms, 144 k-points, light settings) to 14 min (48 atoms, 36 k-points, light settings) on 16 vCPUs, summing to 42 min.", "r²SCAN relaxation (12 atoms, 100 k-points, spin-polarised, 12 steps): 3.3 min on 16 vCPUs (Intel Xeon).", "r²SCAN single point with band energies, 2 runs (12 atoms, 192 k-points, spin-polarised): 45 s (bands at 33 k-points) and 96 s (bands at 186 k-points) on 16 vCPUs (Intel Xeon).", "r²SCAN single point with band energies (12 atoms, 63 k-points, bands at 18 k-points, spin-polarised): 85 s on 4 vCPUs (Intel Xeon).", "r²SCAN+SOC single point with band energies, 2 runs (12 atoms, 63 k-points): 2.2 min (bands at 18 k-points) and 2.3 min (with a search for the band edges over many further k-points) on 16 vCPUs.", "Together these used 15 vCPU-hours."]}}